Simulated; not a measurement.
{"formula": "BaGa3Al4", "space_group": "P4/mmm", "property": "orbital make-up of the electronic states", "method": {"name": "r²SCAN, with Löwdin's projections of the states", "program": "our DFT code", "known_error": "In our tests on 61 crystals, our DFT code and VASP agreed within 0.05 eV on a centre and 1 point on a share nine times in ten, but another choice of orbitals often changes a share by 10 to 60% of itself, and typically moves a centre by 0.1 eV, or by 0.3 for an early metal's d and 0.7 for a metal's p."}, "notes": ["Our DFT code projects the states on free atoms' orbitals, made orthogonal by Löwdin's method, and our own script averages over energy, so counts and shares are approximate.", "A shell's centre is the mean energy of the middle 80% of its filled states, over all its element's atoms, and its marks are the means around their 10% and 90% points. Its count includes its share of the bonds, so a formally empty shell has one too.", "Energies are from the Fermi level, and states are counted down to −17 eV. A shell may have gaps between its marks, so its centre is a mean and needn't be a level. Weight in a distant band can pull a mark far out, and the centre too.", "Densities of states are of both spins, and are converged to about 5%, except beside narrow peaks and in dips. Those at the Fermi level are averaged over about 0.1 eV, so beside a steep edge they take in its tail.", "The rest of the states lies in shells that aren't named, such as most elements' outer s, or in no orbital, as between the atoms. Most metals' empty p shells aren't projected on, so their neighbours' counts and shares take in part of that weight.", "The empty d shell of Ba is projected on for the shares, and not for the counts.", "The d shell of Ba is wide enough to take in part of the neighbours' states, so its weight at the Fermi level can be too high.", "These states are calculated without spin–orbit coupling, which would split Ba 5p."], "values": {"filled_shells": {"Ba 5p": {"electrons_per_atom": 5.9, "centre_eV": -13.87, "lower_mark_eV": -14.0, "upper_mark_eV": -12.3}, "Ga 4s": {"electrons_per_atom": 1.1, "centre_eV": -7.1, "lower_mark_eV": -9.8, "upper_mark_eV": -2.8}, "Ga 4p": {"electrons_per_atom": 2.6, "centre_eV": -3.38, "lower_mark_eV": -7.5, "upper_mark_eV": -1.0}, "Al 3p": {"electrons_per_atom": 2.0, "centre_eV": -3.98, "lower_mark_eV": -9.0, "upper_mark_eV": -1.0}}, "states_at_the_fermi_level_per_eV_per_atom": 0.18, "mean_states_per_eV_per_atom_in_ranges_from_the_fermi_level": {"−1.5 to 0 eV": 0.27, "−0.3 to 0 eV": 0.21, "0 to 0.3 eV": 0.18, "0 to 1.5 eV": 0.4}, "shares_at_the_fermi_level_percent": {"Ga 4p": 35, "Al 3p": 32, "Ga 4s": 9, "Ba 5d": 8, "the rest": 17}, "states_at_the_fermi_level_per_eV_per_atom_of_its_element": {"Ba 5d": 0.11, "Ga 4s": 0.041, "Ga 4p": 0.16, "Al 3p": 0.12}}, "structure": {"cell": {"a": 4.577, "c": 8.021}, "sites": [["Ba", "1a", 0, 0, 0], ["Ga", "1b", 0, 0, 0.5], ["Ga", "2h", 0.5, 0.5, 0.1624], ["Al", "4i", 0, 0.5, 0.3301]], "relaxed_in": "r²SCAN", "starting_structure": "a calculated one from the Alexandria database"}, "ground_state": {"method": "r²SCAN", "program": "our DFT code", "energy_above_hull_meV_per_atom": 32, "magnetic_order": "none"}, "notes_on_the_results": {"notes": ["Within 1.5 eV of the Fermi level the density of states, per eV and atom and averaged over about 0.1 eV, is highest (0.60) at +1.45 eV. Within 1.5 eV of the Fermi level it is lowest (0.17) at +0.10 eV."]}, "run_times": {"this_property": ["Our DFT code, r²SCAN single point with density of states, 2 runs (8 atoms, 320 k-points, 1,568-point k-mesh for the density of states): 30 to 38 s each on 4 vCPUs (AMD EPYC).", "Of these, the runs added for the analysis of the shells (methods run: r²SCAN) used 2.5 vCPU-minutes.", "Of these, the runs added for the analysis of the Fermi level (methods run: r²SCAN) used 2.0 vCPU-minutes.", "A calculation may also rest on runs that weren't added for it."]}}